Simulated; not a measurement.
{"formula": "MoNi4Cu2", "space_group": "Cmmm", "property": "plasma frequency and Fermi velocity", "method": {"name": "r²SCAN", "program": "The DFT code and BoltzTraP2 26.3.1", "known_error": "In our tests on 28 metals, its plasma frequencies missed the measured ones by 13% in the median and were mostly too high, most of all in the magnets Fe and FeSn, at 1.7 and 2.6 times the measured."}, "notes": ["BoltzTraP2 interpolated the bands from 1050 irreducible k-points. The sums over the Fermi surface are at 300 K, without spin–orbit coupling. The plasma frequency is Drude's, unscreened. All electrons are taken to have one mean free path λ, which isn't calculated. Correlations that make electrons heavier are left out.", "These are the figures of the magnetic order that is given, and can change much with that order."], "caution": "The crystal's structure or ground state is in some doubt; see the notes after the results.", "values": {"plasma_frequency_eV": 4.85, "rms_fermi_velocity_1e5_m_per_s": 3.84, "resistivity_times_mean_free_path_1e-16_ohm_m2": 8.71, "lowest_plasma_frequency_eV": 3.37, "highest_plasma_frequency_eV": 6.44, "resistivity_times_mean_free_path_along_best_axis_1e-16_ohm_m2": 5.25, "resistivity_times_mean_free_path_along_worst_axis_1e-16_ohm_m2": 17.0, "spin_polarisation_of_current_percent": -2}, "structure": {"cell": {"a": 3.792, "b": 17.008, "c": 2.498}, "sites": [["Mo", "2a", 0, 0, 0], ["Ni", "4i", 0, 0.1468, 0], ["Ni", "4j", 0, 0.4274, 0.5], ["Cu", "4j", 0, 0.2891, 0.5]], "relaxed_in": "r²SCAN", "starting_structure": "a calculated one from the Alexandria database"}, "ground_state": {"method": "r²SCAN", "program": "dft", "energy_above_hull_meV_per_atom": 102, "magnetic_order": "ferromagnetic", "kind_of_order_is_decided_in_this_method": false}, "notes_on_the_results": {"notes": ["The plasma frequency is 6.44 eV along c, 4.20 along a and 3.37 along b, with a root mean square of 4.85.", "The resistivity times λ is 5.25 × 10⁻¹⁶ Ω m² along c, 10.5 along a and 17.0 along b, with a harmonic mean of 8.71.", "The mean plasma frequency is 3.40 eV for the majority spin and 3.46 eV for the minority spin, which add in squares. In these sums the two spins have 0.30 and 0.40 states per eV and atom, with root-mean-square velocities of 4.10 and 3.63 × 10⁵ m/s. With one relaxation time, the current's spin polarisation is 2%, in favour of the minority spin.", "The remaining notes are on the crystal's structure and ground state.", "The magnetic order is undecided, since the lowest states are too close to rank with confidence. DFT often gives a metal weak moments that the real one lacks, so this one's may not be real."]}, "run_times": {"this_property": ["r²SCAN single point with band energies, 6 runs (7 atoms, 1,120 k-points, spin-polarised): from 15 s (bands at 440 k-points) to 30 s (bands at 525 k-points) on 16 vCPUs (AMD EPYC), summing to 2.0 min.", "BoltzTraP2, band interpolation and Boltzmann transport, 3 runs (7 atoms, 20 bands): from 9 s (159 irreducible k-points) to 15 s (1,050 irreducible k-points) on 4 vCPUs (AMD EPYC), summing to 34 s.", "Together these used 35 vCPU-minutes."]}}